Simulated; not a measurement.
{"material": "amorphous SiO₂/largely crystalline HfO₂ with an oxide layer of 50% Ba and 50% Yb", "family": "dipole layers between amorphous silica and largely crystalline hafnia", "design": {"dopant": "Ba", "codopant": "Yb", "share": 50}, "added_cations_1e14_per_cm2": {"Ba": 3.63, "Yb": 3.63}, "method": "Learned potentials made this structure. NEP89 quenched the two films, and PET-MAD relaxed them, and then, with every mass set to 25 u, melted the middle of the stack at 5000 K, held it at 3200 K for 4.5 ps, cooled it to 1400 K in 9 ps and then to 100 K, and relaxed it. r²SCAN in VASP at 420 eV (PAW, Γ point, dipole correction) then relaxed it for up to 12 steps, towards 0.12 eV/Å. Atoms tagged 0 stayed where the potentials put them, and those tagged 2 moved as one body. A threshold shift is the vacuum step of a blank, which is the same stack with a layer of HfO₂, less this stack's. The learned potential is poor for open 4f shells, so it melted Lu in place of Yb, and only the DFT relaxation tells the two apart. There Yb is trivalent, with its 4f electrons held in the core, so their levels are left out of the gap. Our DFT code has no PAW file of Eu, Gd or Yb with 4f in the core, so VASP calculated these cells. The undoped ones are our DFT code's.", "check_against_measurements": "This method missed its check: for six elements, differences between mean shifts were 0.32 V off, where 0.25 was allowed and predicting no change gives 0.44. That supports a large change's direction, and not its size. The other quantities are unchecked. No measured shift was compared for Ba. No measured shift was compared for Yb.", "limits": "There is no silicon channel, gate metal or fixed charge, and the layer was put at the interface by hand. The potentials have no explicit long-range electrostatics. PET-MAD's energies favour large dipoles more than r²SCAN's do, so it probably exaggerates differences between layers. The slab's free faces can set its gap. The melt's height is fixed by an assumed volume for each oxide, which the added thickness mostly repeats.", "note": "This is one small glass. Its step scatters from glass to glass by 0.6 to 1.2 V, depending on the layer, so only the mean of many is a prediction. A state's shares are of its weight inside VASP's PAW spheres, and another division would give other shares.", "zero_of_the_shifts": "The blank only adds HfO₂ to HfO₂, which should shift nothing, yet its vacuum step lies 0.26 ± 0.05 V from that of the stack with no layer, for an unknown cause. So the zero of these shifts is unsure by about that much, and those from the blank were mostly more negative than the measured ones.", "threshold_shift_of_all_cells_V": {"mean": -0.922, "standard_error": 0.08, "cells": 127, "mean_from_the_stack_with_no_layer": -0.654}, "r2SCAN": {"vacuum_step_hafnia_less_silica_eV": -0.052, "slab_gap_eV": 3.801, "highest_filled_state_shares": {"O": 0.9, "Si": 0.0, "Hf": 0.05, "Yb": 0.04, "Ba": 0.01}, "lowest_empty_state_shares": {"O": 0.56, "Si": 0.26, "Hf": 0.07, "Yb": 0.06, "Ba": 0.05}, "threshold_shift_V": -1.314, "largest_force_left_eV_per_angstrom": 0.073, "dopants": {"Ba": {"effective_coordination_number": 5.99, "oxygen_bond_angstrom": 2.729, "share_of_its_oxygens_on_Si": 0.63, "share_of_its_oxygens_on_Hf": 0.37}, "Yb": {"effective_coordination_number": 5.49, "oxygen_bond_angstrom": 2.21, "share_of_its_oxygens_on_Si": 0.3, "share_of_its_oxygens_on_Hf": 0.7}}, "Si_O_Si_bridges": 43, "oxygens_on_one_Si": 10, "O_O_bonds": 0}, "structure_from_the_learned_potentials": {"cell_angstrom": [10.5, 10.5, 30.0], "elements": "O O O O O Si Si O Si Si Si Si O O O O O O Si O O O Si O Si Si O Si Si O O O O O O Si O O O O Si O O O O Si Si Si O O O Si Si Si O O O O O O O Si O O O Si O O Si Si O O Hf O O O Hf Hf O O O O Hf O O Hf O O Hf O Hf O O O Hf O O O O O Hf Hf O O O O O O O Hf O O O O O O O Hf Hf Hf Hf O O O O O Hf O O Hf Hf O O Hf Hf O O Hf Hf O Hf Hf O O O O O O O Yb O O Ba Ba Ba O Yb Yb O O Yb Ba", "tags": "000111011101001011000011101100111010001100010100101011000010011110001111122112112121112111222211122221122222211211121122211122222212112112111221111111111111111111", "positions_angstrom": [[0.65, 7.372, 8.922], [7.923, 1.244, 9.151], [8.606, 9.774, 6.138], [0.888, 3.996, 11.909], [3.326, 9.985, 10.911], [6.74, 5.566, 10.032], [7.054, 9.508, 6.58], [7.115, 6.446, 11.348], [8.19, 2.868, 9.496], [8.428, 2.162, 13.904], [3.577, 5.791, 7.513], [1.86, 10.134, 16.842], [9.646, 9.429, 8.445], [1.666, 3.479, 5.586], [9.199, 7.944, 10.695], [0.365, 2.667, 7.684], [9.436, 5.412, 11.252], [2.922, 5.685, 11.648], [6.63, 6.561, 7.316], [2.725, 1.775, 7.207], [2.504, 6.864, 6.913], [7.392, 6.573, 8.76], [2.944, 2.498, 11.839], [1.759, 1.398, 11.589], [6.351, 0.008, 13.919], [6.426, 0.661, 8.888], [5.652, 0.479, 10.268], [9.815, 3.891, 11.613], [10.016, 9.482, 6.877], [9.395, 3.806, 5.813], [9.563, 2.91, 10.34], [7.92, 2.957, 15.204], [5.46, 9.838, 12.652], [0.58, 0.2, 6.694], [5.276, 0.537, 15.022], [1.262, 1.297, 7.697], [8.175, 3.65, 8.126], [7.003, 2.709, 5.887], [7.265, 9.391, 14.567], [5.126, 5.45, 10.163], [0.353, 3.848, 6.537], [1.536, 0.612, 9.126], [5.041, 6.431, 7.604], [4.261, 1.593, 12.208], [3.737, 4.37, 6.767], [8.7, 6.777, 11.719], [5.783, 1.675, 6.196], [3.136, 2.977, 6.202], [8.955, 3.27, 12.826], [4.432, 2.27, 5.469], [2.237, 9.155, 15.584], [7.929, 3.869, 6.539], [3.58, 4.993, 10.326], [1.832, 0.088, 10.602], [6.676, 9.743, 8.153], [6.801, 7.912, 6.411], [5.627, 1.62, 7.83], [6.175, 0.134, 5.754], [7.177, 3.974, 10.252], [0.434, 5.36, 7.154], [0.163, 8.031, 6.46], [10.295, 8.543, 9.677], [0.73, 9.407, 10.753], [9.477, 1.084, 14.429], [8.72, 7.116, 13.254], [0.928, 6.899, 7.367], [2.892, 5.455, 8.944], [7.207, 5.324, 6.429], [4.68, 0.179, 11.503], [1.976, 4.895, 12.756], [3.356, 3.381, 10.528], [1.367, 5.822, 13.859], [5.212, 0.309, 17.061], [1.573, 0.188, 22.518], [10.317, 8.293, 24.528], [6.865, 4.113, 20.736], [6.836, 2.652, 19.178], [3.32, 1.604, 23.002], [3.369, 6.264, 20.77], [10.382, 1.355, 20.892], [6.822, 0.234, 24.473], [1.56, 1.424, 18.899], [10.318, 6.853, 23.005], [4.881, 1.295, 18.854], [3.348, 1.37, 20.898], [4.652, 5.438, 16.842], [5.069, 7.967, 22.715], [0.09, 7.312, 16.378], [1.636, 0.035, 20.36], [1.379, 6.812, 19.027], [5.07, 9.44, 24.103], [8.581, 5.439, 22.519], [3.32, 0.235, 24.475], [8.566, 7.965, 22.717], [3.267, 2.592, 18.444], [3.392, 9.329, 20.497], [8.765, 1.45, 18.941], [6.816, 8.293, 24.531], [5.069, 2.718, 22.711], [6.821, 5.483, 24.474], [5.07, 4.19, 24.102], [10.465, 2.693, 19.156], [8.29, 3.973, 18.72], [10.322, 5.484, 24.478], [3.32, 5.485, 24.476], [3.32, 8.295, 24.529], [8.581, 0.187, 22.519], [1.572, 5.437, 22.519], [10.322, 0.233, 24.476], [1.367, 5.472, 20.424], [10.285, 2.96, 17.203], [8.57, 2.716, 22.716], [5.333, 6.54, 18.762], [10.427, 9.414, 20.225], [6.439, 5.613, 16.072], [1.569, 7.966, 22.718], [8.37, 9.294, 18.559], [6.913, 7.981, 19.116], [3.318, 6.855, 23.004], [6.817, 6.854, 23.005], [1.57, 9.44, 24.104], [6.771, 9.355, 20.573], [4.942, 3.819, 19.094], [10.239, 4.164, 20.483], [5.074, 0.191, 22.518], [10.322, 3.043, 24.526], [8.57, 9.439, 24.104], [6.818, 3.044, 24.528], [1.573, 2.716, 22.715], [1.572, 4.189, 24.103], [8.682, 10.458, 20.314], [3.322, 3.044, 24.528], [6.84, 6.68, 20.833], [5.261, 5.32, 20.423], [6.819, 1.606, 23.003], [10.195, 6.596, 20.952], [5.348, 9.2, 18.243], [8.573, 4.189, 24.103], [5.002, 0.028, 20.471], [1.975, 3.92, 19.224], [8.553, 5.331, 20.332], [10.321, 1.602, 23.002], [5.071, 5.44, 22.517], [3.276, 6.809, 17.181], [8.508, 6.696, 18.762], [6.776, 1.526, 17.27], [2.891, 3.519, 13.13], [6.805, 1.386, 20.777], [3.866, 3.522, 16.773], [3.306, 7.745, 19.02], [3.15, 0.747, 16.968], [4.027, 5.822, 14.969], [9.97, 9.079, 14.4], [6.07, 7.122, 13.921], [8.96, 5.152, 16.377], [1.899, 9.329, 18.303], [10.306, 8.12, 18.372], [2.068, 7.026, 15.53], [0.273, 0.015, 16.706], [7.1, 1.346, 13.274], [9.047, 1.412, 16.632], [5.215, 3.162, 14.55]]}, "structure_after_r2SCAN": {"cell_angstrom": [10.5, 10.5, 30.0], "elements": "O O O O O Si Si O Si Si Si Si O O O O O O Si O O O Si O Si Si O Si Si O O O O O O Si O O O O Si O O O O Si Si Si O O O Si Si Si O O O O O O O Si O O O Si O O Si Si O O Hf O O O Hf Hf O O O O Hf O O Hf O O Hf O Hf O O O Hf O O O O O Hf Hf O O O O O O O Hf O O O O O O O Hf Hf Hf Hf O O O O O Hf O O Hf Hf O O Hf Hf O O Hf Hf O Hf Hf O O O O O O O Yb O O Ba Ba Ba O Yb Yb O O Yb Ba", "tags": "000111011101001011000011101100111010001100010100101011000010011110001111122112112121112111222211122221122222211211121122211122222212112112111221111111111111111111", "positions_angstrom": [[0.65, 7.372, 8.922], [7.923, 1.244, 9.151], [8.606, 9.774, 6.138], [0.984, 4.081, 11.818], [3.332, 9.983, 10.947], [6.779, 5.551, 10.041], [7.054, 9.508, 6.58], [7.175, 6.415, 11.36], [8.221, 2.861, 9.498], [8.586, 2.229, 13.769], [3.577, 5.791, 7.513], [2.099, 10.298, 16.677], [9.646, 9.429, 8.445], [1.666, 3.479, 5.586], [9.188, 7.982, 10.682], [0.365, 2.667, 7.684], [9.507, 5.45, 11.064], [3.014, 5.714, 11.643], [6.63, 6.561, 7.316], [2.725, 1.775, 7.207], [2.504, 6.864, 6.913], [7.392, 6.573, 8.76], [2.969, 2.516, 11.848], [1.771, 1.427, 11.578], [6.549, 0.088, 13.791], [6.426, 0.661, 8.888], [5.612, 0.504, 10.234], [9.921, 3.95, 11.491], [10.016, 9.482, 6.877], [9.395, 3.806, 5.813], [9.642, 2.924, 10.255], [8.092, 3.022, 15.072], [5.572, 9.878, 12.602], [0.58, 0.2, 6.694], [5.533, 0.661, 14.917], [1.262, 1.297, 7.697], [8.175, 3.65, 8.126], [7.003, 2.709, 5.887], [7.497, 9.467, 14.385], [5.168, 5.43, 10.131], [0.353, 3.848, 6.537], [1.536, 0.612, 9.126], [5.041, 6.431, 7.604], [4.276, 1.6, 12.213], [3.737, 4.37, 6.767], [8.774, 6.76, 11.682], [5.783, 1.675, 6.196], [3.136, 2.977, 6.202], [9.058, 3.376, 12.711], [4.432, 2.27, 5.469], [2.474, 9.261, 15.453], [7.929, 3.869, 6.539], [3.62, 4.995, 10.317], [1.848, 0.104, 10.612], [6.676, 9.743, 8.153], [6.801, 7.912, 6.411], [5.627, 1.62, 7.83], [6.175, 0.134, 5.754], [7.216, 3.954, 10.269], [0.434, 5.36, 7.154], [0.163, 8.031, 6.46], [10.305, 8.555, 9.682], [0.75, 9.414, 10.749], [9.665, 1.17, 14.269], [8.884, 7.042, 13.224], [0.928, 6.899, 7.367], [2.892, 5.455, 8.944], [7.207, 5.324, 6.429], [4.698, 0.192, 11.511], [2.052, 4.936, 12.748], [3.404, 3.384, 10.528], [1.455, 5.87, 13.852], [5.428, 0.551, 16.942], [1.817, 0.467, 22.334], [10.561, 8.572, 24.344], [7.102, 4.384, 20.543], [7.098, 2.92, 19.004], [3.564, 1.884, 22.818], [3.621, 6.532, 20.593], [10.62, 1.638, 20.719], [7.066, 0.514, 24.289], [1.783, 1.654, 18.736], [10.562, 7.132, 22.821], [5.112, 1.545, 18.712], [3.582, 1.679, 20.71], [4.888, 5.525, 16.805], [5.313, 8.247, 22.531], [0.312, 7.494, 16.255], [1.87, 0.288, 20.198], [1.623, 7.074, 18.888], [5.314, 9.72, 23.919], [8.824, 5.718, 22.335], [3.563, 0.514, 24.291], [8.81, 8.244, 22.533], [3.482, 2.789, 18.346], [3.644, 9.622, 20.318], [9.008, 1.707, 18.786], [7.06, 8.573, 24.347], [5.313, 2.998, 22.527], [7.065, 5.763, 24.29], [5.314, 4.47, 23.918], [10.699, 2.949, 18.994], [8.554, 4.219, 18.564], [10.566, 5.763, 24.294], [3.564, 5.765, 24.292], [3.564, 8.574, 24.345], [8.825, 0.467, 22.335], [1.816, 5.717, 22.335], [10.566, 0.512, 24.292], [1.612, 5.726, 20.255], [10.507, 3.141, 17.032], [8.814, 2.995, 22.532], [5.598, 6.791, 18.602], [10.664, 9.703, 20.061], [6.646, 5.685, 15.99], [1.813, 8.245, 22.534], [8.611, 9.56, 18.415], [7.156, 8.238, 18.956], [3.562, 7.134, 22.82], [7.061, 7.134, 22.821], [1.814, 9.72, 23.92], [6.984, 9.63, 20.393], [5.177, 4.121, 18.878], [10.482, 4.445, 20.283], [5.318, 0.471, 22.334], [10.566, 3.323, 24.342], [8.814, 9.718, 23.92], [7.062, 3.324, 24.344], [1.816, 2.995, 22.53], [1.816, 4.469, 23.919], [8.916, 10.728, 20.151], [3.566, 3.323, 24.344], [7.08, 6.954, 20.665], [5.514, 5.589, 20.254], [7.063, 1.885, 22.819], [10.432, 6.86, 20.775], [5.6, 9.408, 18.022], [8.817, 4.469, 23.919], [5.247, 0.304, 20.324], [2.215, 4.169, 19.06], [8.802, 5.599, 20.162], [10.565, 1.882, 22.818], [5.315, 5.72, 22.333], [3.495, 6.884, 17.1], [8.737, 6.955, 18.601], [7.013, 1.735, 17.159], [2.92, 3.542, 13.128], [7.05, 1.661, 20.604], [4.115, 3.609, 16.637], [3.555, 7.989, 18.854], [3.371, 0.909, 16.807], [4.222, 5.885, 14.895], [10.18, 9.158, 14.263], [6.226, 7.21, 13.918], [9.216, 5.32, 16.168], [2.13, 9.541, 18.157], [10.534, 8.347, 18.241], [2.29, 7.12, 15.465], [0.509, 0.174, 16.531], [7.28, 1.406, 13.095], [9.278, 1.572, 16.5], [5.4, 3.324, 14.41]]}, "run_times": ["melt and quench of 2 cells with the learned potential PET-MAD, 64 runs (162 atoms): 2,030 to 5,521 s each on 4 vCPUs (AMD EPYC, Intel Xeon).", "r²SCAN relaxation in VASP, 128 runs (162 atoms): 865 to 6,816 s each on 16 vCPUs (AMD EPYC, Intel Xeon).", "HSE06 single point in VASP, 4 runs (162 atoms): 1,138 to 2,024 s each on 16 vCPUs (AMD EPYC, Intel Xeon)."]}